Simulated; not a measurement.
{"formula": "PuRh3B2", "space_group": "P6/mmm", "property": "relaxed structure and formation energy", "method": {"name": "r²SCAN", "program": "dft", "known_error": "On compounds of Pa to Cm in our tests, with or without rVV10, it missed over 50 measured formation enthalpies by 0.07 to 0.08 eV per atom and 147 volumes by 2.2% on average."}, "notes": ["A learned potential took the relaxation's first steps, and DFT finished it. No distortion of lower symmetry was looked for, except any that an order of spins or orbitals brings, so the crystal may be unstable against one.", "The values with spin–orbit coupling rest on a further run, with no atom moved and the spins started along c. All the others leave it out. With Pa to Cm we haven't tested the coupling's effect on the formation energy against measurement, and it can differ much between functionals and between programs.", "The hull is built from a list of measured and predicted phases of these elements, in the same method. Most of those were relaxed by a learned potential and then loosely by DFT, which in a few left the potential's cell as it was.", "In our tests the cohesive energies of 22 transition metals missed by 0.4 eV per atom on average, and a compound carries its elements' errors in proportion.", "In our tests the cohesive energies of Th to Cm missed by up to 1 eV per atom.", "The density takes Pu's mass number as 244.", "The states at the Fermi level are averaged over about 0.1 eV.", "Our list of phases has no other structure of this formula, so none was compared.", "A partly filled 5f shell has several states in r²SCAN, and a calculation can end in one that is up to 0.1 eV per atom above the lowest, with another gap and another ranking of the magnetic orders. In our tests, r²SCAN's volumes for metals with moments on plutonium ran from 6% too small to 10% too large.", "The moments on plutonium are the spins alone, without the orbital moment, which opposes the spin and is usually as large or larger. The real moments on plutonium, and their order, may be quite different, and in many such metals they vanish. With five 5f electrons plutonium's real moment is about 1 μB at most, and with six it is zero, so a larger spin here doesn't mean a larger real moment.", "Plutonium has no stable isotope, so this crystal is radioactive.", "DFT can miss strong correlation in the 5f bands of plutonium, so the real states at the Fermi level may be quite different.", "r²SCAN can give a metal moments that are too large, or that the real one lacks, and can choose the wrong order."], "caution": "Some of these results are doubtful; see the notes after them.", "values": {"formation_energy_eV_per_atom": -0.7, "energy_above_hull_meV_per_atom": 0, "cohesive_energy_eV_per_atom": 6.02, "band_gap_eV": 0.0, "states_at_fermi_level_per_eV_per_atom": 0.43, "unenhanced_sommerfeld_coefficient_mJ_per_K2_per_mol_of_atoms": 1.0, "density_g_per_cm3": 12.05, "volume_Å3_per_atom": 13.2, "magnetic_order": "antiferromagnetic", "kind_of_order_is_decided_in_this_method": true, "net_moment_μB_per_formula_unit": 0.0, "formation_energy_with_spin_orbit_eV_per_atom": -0.693, "band_gap_with_spin_orbit_eV": 0.0, "states_at_fermi_level_with_spin_orbit_per_eV_per_atom": 0.77, "dimensions_of_bonding": 3, "is_polar": false, "nearest_neighbours_Å": {"Rh–B": 2.17, "Pu–Pu": 2.89}, "neighbours": {"Pu": "2 Pu at 2.89 Å and 12 Rh at 3.16 Å", "Rh": "4 B at 2.17 Å, 6 Rh (4 at 2.81 and 2 at 2.89 Å) and 4 Pu at 3.16 Å", "B": "6 Rh at 2.17 Å [BRh₆ trigonal prism]"}, "lowest_mixture_of_other_formulas": [{"formula": "Pu2Rh9B6", "space_group": "P6/mmm", "share_of_atoms": 0.5, "formation_energy_eV_per_atom": -0.615, "structure_is_by_analogy": true}, {"formula": "Pu2Rh6B", "space_group": "Fm-3m", "share_of_atoms": 0.353, "formation_energy_eV_per_atom": -0.639, "structure_is_from": "Alexandria"}, {"formula": "PuB4", "space_group": "P4/mbm", "share_of_atoms": 0.147, "formation_energy_eV_per_atom": -0.605, "structure_is_from": "the Materials Project"}], "energy_above_that_mixture_meV_per_atom": -78}, "structure": {"cell": {"a": 5.626, "c": 2.889}, "sites": [["Pu", "1a", 0, 0, 0], ["Rh", "3g", 0.5, 0, 0.5], ["B", "2c", "1/3", "2/3", 0]], "relaxed_in": "r²SCAN", "before_relaxation": {"source": "a calculated one from the Materials Project", "space_group": "P6/mmm", "cell": {"a": 5.621, "c": 2.896}, "sites": [["Pu", "1a", 0, 0, 0], ["Rh", "3g", 0.5, 0, 0.5], ["B", "2c", "1/3", "2/3", 0]]}}, "notes_on_the_results": {"notes": ["The formation energy is relative to distorted δ-Pu (not its usual form, antiferromagnetic in r²SCAN, unlike the real metal), fcc Rh and α-rhombohedral B.", "The relaxed crystal is itself among the listed phases, one from the Materials Project, and the Materials Project or the COD lists a sample in its space group.", "Spin–orbit coupling's change in the states at the Fermi level is so large that it may come from a sharp peak in the density of states, and is then unreliable."]}, "run_times": {"relaxation_and_ground_state": ["r²SCAN single point, 7 runs (spin-polarised): from 11 s (6 atoms, 128 k-points) to 46 s (6 atoms, 1,377 k-points) on 4 vCPUs (AMD EPYC), summing to 3.0 min.", "r²SCAN single point, 9 runs (spin-polarised): from 14 s (12 atoms, 384 k-points, light settings) to 2.2 min (24 atoms, 192 k-points, light settings) on 16 vCPUs (AMD EPYC), summing to 8.2 min.", "r²SCAN relaxation, 8 runs (spin-polarised): from 26 s (6 atoms, 637 k-points, 6 steps) to 6.8 min (24 atoms, 128 k-points, 14 steps) on 16 vCPUs (AMD EPYC), summing to 19 min.", "r²SCAN single point with band energies (12 atoms, 560 k-points, bands at 251 k-points, spin-polarised): 46 s on 16 vCPUs (AMD EPYC).", "r²SCAN single point with density of states (12 atoms, 150 k-points, 1,200-point k-mesh for the density of states, spin-polarised): 31 s on 16 vCPUs (AMD EPYC).", "r²SCAN+SOC single point with density of states (12 atoms, 150 k-points, 1,200-point k-mesh for the density of states): 3.7 min on 16 vCPUs (AMD EPYC).", "Together these used 8.7 vCPU-hours."]}}